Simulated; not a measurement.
{"formula": "SrAgScSe2S", "space_group": "Cmcm", "property": "Bader charges", "method": {"name": "r²SCAN, with Bader's analysis of the density", "program": "our DFT code", "known_error": "In our tests on over 100 crystals, our DFT code's and VASP's mean charges of an element differed by 0.01 e in the median, and by about 0.3 e at most, in perchlorates, where our DFT code's match a calculation with all the electrons."}, "notes": ["A Bader charge is not an oxidation state: in a salt it's usually smaller, and in an alloy it also counts how the atoms share the space.", "Our own script averages the atoms' charges, and gives any maximum of the density on a bond between two like atoms of a non-metal or metalloid to those atoms.", "The remaining notes are on the crystal's structure and ground state.", "r²SCAN puts Cu's and Ag's filled d levels too high, so such a compound's gap is typically 0.6 to 1.1 eV too narrow, and can close."], "structure": {"cell": {"a": 4.052, "b": 13.466, "c": 10.151}, "sites": [["Ag", "4c", 0, 0.4721, 0.25], ["Sr", "4c", 0, 0.744, 0.25], ["Sc", "4a", 0, 0, 0], ["Se", "8f", 0, 0.3619, 0.0443], ["S", "4c", 0, 0.0802, 0.25]], "relaxed_in": "r²SCAN", "starting_structure": "a calculated one from the Open Quantum Materials Database"}, "values": {"mean_charges_e": {"Ag": 0.19, "Sr": 1.54, "Sc": 1.83, "Se": -1.18, "S": -1.2}, "mean_basin_volumes_Å3": {"Ag": 18.9, "Sr": 19.1, "Sc": 11.1, "Se": 31.9, "S": 25.6}}, "ground_state": {"method": "r²SCAN", "program": "our DFT code", "energy_above_hull_meV_per_atom": 68, "magnetic_order": "none"}, "run_times": {"this_property": ["Our DFT code, r²SCAN single point with Bader charges (12 atoms, 144 k-points): 26 s on 4 vCPUs (AMD EPYC)."]}}